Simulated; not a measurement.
{"formula": "Sr5Si2As6", "space_group": "Pbam", "property": "plasma frequency and Fermi velocity", "method": {"name": "r²SCAN+rVV10", "program": "The DFT code and BoltzTraP2 26.3.1", "known_error": "In our tests on 28 metals, its plasma frequencies missed the measured ones by 13% in the median and were mostly too high, most of all in the magnets Fe and FeSn, at 1.7 and 2.6 times the measured."}, "caution": "Some of these results are doubtful; see the notes after them.", "structure": {"cell": {"a": 11.77, "b": 14.478, "c": 4.085}, "sites": [["Sr", "2a", 0, 0, 0], ["Sr", "4g", 0.0724, 0.2459, 0], ["Sr", "4g", 0.1605, 0.5023, 0], ["Si", "4h", 0.1767, 0.7099, 0.5], ["As", "4g", 0.1812, 0.8154, 0], ["As", "4h", 0.0161, 0.615, 0.5], ["As", "4h", 0.1666, 0.0998, 0.5]], "relaxed_in": "r²SCAN+rVV10", "starting_structure": "a calculated one from the Alexandria database"}, "values": {"plasma_frequency_eV": null, "rms_fermi_velocity_1e5_m_per_s": null, "resistivity_times_mean_free_path_1e-16_ohm_m2": null}, "ground_state": {"method": "r²SCAN+rVV10", "program": "dft", "energy_above_hull_meV_per_atom": 70, "magnetic_order": "none"}, "notes_on_the_results": {"notes": ["BoltzTraP2 interpolated the bands from 400 irreducible k-points. The sums over the Fermi surface are at 300 K, without spin–orbit coupling. The plasma frequency is Drude's, unscreened. All electrons are taken to have one mean free path λ, which isn't calculated. Correlations that make electrons heavier are left out. The figures below failed a check, so they are only a guide, and aren't given as values.", "The plasma frequency is 0.48 eV along c, 0.31 along b and 0.17 along a, with a root mean square of 0.34. The root-mean-square velocity is 2.74 × 10⁵ m/s. On their own k-mesh, these sums have 0.016 states per eV and atom at the Fermi level.", "The resistivity times λ is 692 × 10⁻¹⁶ Ω m² along c, 1900 along b and 5000 along a, with a harmonic mean of 1400. A product of over 999 isn't given as a value, since it is only rough, and the k-mesh's noise can make it far too low.", "With under 0.02 states per eV and atom at the Fermi level the sums are unsure, since the k-meshes may miss or misjudge such small pockets of carriers.", "A plasma frequency under 0.2 eV may be mostly the k-mesh's noise.", "The remaining notes are on the crystal's structure and ground state.", "Another structure of this formula, one built by analogy with a form of Sr₅Sn₂As₆, in space group Pbam too but with its atoms arranged differently, lies 22 meV per atom below the crystal.", "The ground state's bands, in r²SCAN+rVV10, touch or overlap only slightly, and that functional can close a real gap."]}, "run_times": {"this_property": ["r²SCAN+rVV10 single point with band energies, 7 runs (26 atoms, 84 k-points): from 38 s (bands at 66 k-points) to 2.3 min (bands at 400 k-points) on 16 vCPUs, summing to 8.5 min.", "BoltzTraP2, band interpolation and Boltzmann transport, 4 runs (26 atoms, 8 bands): from 2 s (30 irreducible k-points) to 2 s (400 irreducible k-points) on 4 vCPUs (AMD EPYC), summing to 8 s.", "Together these used 2.3 vCPU-hours."]}}